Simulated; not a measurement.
{"formula": "CrMnIrSi", "space_group": "F-43m", "property": "optical response and colour of a metal", "method": {"name": "r²SCAN", "program": "dft", "known_error": "In our tests on 21 metals, its reflectance near 633 nm missed the measured one by 4 percentage points in the median, but by 19 to 28 in copper, TiN and AuAl₂, and in an earlier test by 38 in VN."}, "notes": ["The spectrum is that of independent particles, without local fields or spin–orbit coupling. The free electrons' damping isn't calculated, but taken as 0.1 eV. The transitions between bands are smeared by 0.1 eV, and their lifetimes, which would smooth peaks and dips, are left out.", "A reflectance is a flat surface's at normal incidence, and the colour is that of its mirror reflection in daylight. They and ε are means over polarisations. The film is free-standing and has that mean ε, and the sunlight is AM1.5G. The sphere is far smaller than the wavelength, and a value for a range is a mean over photon energy. The dip is the lowest clear local minimum from 390 to 750 nm, and its place is only rough.", "These are the figures of the magnetic order that is given, and can change much with that order. The plasma energy and colour can be far off if the moments are false.", "The lowest plasmon is taken as the first energy at which ε₁ rises through zero with an ε₂ under 2, or under 5 if that zero is sharp. The strongest peak of energy loss can lie far higher. Over 8 eV ε₁ often grazes zero, so the plasmon can be many eV wide, and another zero could have counted. Its energy hasn't been tested against measurement.", "The remaining notes are on the crystal's structure and ground state.", "r²SCAN puts the magnetic metals Cr, Fe and Co too low in energy beside many of their compounds, so one that has been made can seem unstable, most of all where that element is among its competing phases.", "r²SCAN can give a metal moments that are too large, or that the real one lacks, and can choose the wrong order."], "structure": {"cell": {"a": 5.889}, "sites": [["Cr", "4a", 0, 0, 0], ["Mn", "4c", 0.25, 0.25, 0.25], ["Ir", "4b", 0.5, 0.5, 0.5], ["Si", "4d", 0.75, 0.75, 0.75]], "relaxed_in": "r²SCAN", "starting_structure": "a calculated one from the Open Quantum Materials Database"}, "values": {"unscreened_plasma_energy_of_free_electrons_eV": 1.69, "lowest_plasmon_eV": 20.15, "interband_onset_eV": null, "reflectance_percent": {"450 nm": 48, "550 nm": 48, "633 nm": 46, "650 nm": 46}, "permittivity_at_633_nm": {"ε1": 18, "ε2": 16}, "dip_in_reflectance": {"wavelength_nm": 690, "reflectance_percent": 45}, "interband_ε2": {"0.5 eV": 3.9, "0.75 eV": 5.3, "1 eV": 17, "1.25 eV": 27, "1.5 eV": 24, "2 eV": 17, "3 eV": 21, "5 eV": 11}, "colour_CIELAB": {"L*": 75, "a*": -2, "b*": 0, "C*": 2}, "sunlight_absorbed_by_an_opaque_piece_percent": 50, "daylight_through_a_10_nm_film_percent": 21, "absorption_of_a_small_sphere_in_water_um2_per_um3": {"400 to 700 nm": 7.3, "700 to 1350 nm": 3.1}, "mean_interband_ε2_from_800_to_2500_nm": 16}, "ground_state": {"method": "r²SCAN", "program": "dft", "energy_above_hull_meV_per_atom": 71, "magnetic_order": "ferrimagnetic"}, "notes_on_the_results": {"notes": ["The mean ε₁ first rises through zero at 0.28 eV, but with an ε₂ of 22 that is too damped to count as a plasmon. The lowest zero that is sharp, or has little loss, is the plasmon at 20.15 eV.", "Up to 8 eV, the mean ε₂ of the transitions between bands has local peaks of 28 at 1.3 eV and 23 at 3.2 eV. It is already over 1 at 0.3 eV, the lowest energy that is looked at, so no onset is given. A clear window, in which it stays under 1 just above the plasmon, is looked for only where the plasmon lies under 5 eV.", "The absorption of a small sphere of it in water has no strong, clear peak between 0.5 and 5 eV, but rises to 46 μm² per μm³ by 5 eV. The sphere's plasmon needs ε₁ near −3.5 and a small ε₂."]}, "run_times": {"this_property": ["r²SCAN single point with independent-particle optics (4 atoms, 16×16×16 k-mesh, 59 bands, k·p interpolation between the k-points, spin-polarised): 74 s on 4 vCPUs (AMD EPYC)."]}}